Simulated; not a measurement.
{"formula": "PbPo", "space_group": "Fm-3m", "property": "surface energy and band edges", "of": {"face": "(1 1 0)", "termination": "half a plane of PbPo, with PbPo at 2.34 Å beneath it as cut"}, "method": {"name": "r²SCAN+rVV10 on a slab, with HSE06 for the band edges that are marked so", "program": "dft", "known_error": "In our tests on ten faces, ionisation energies were on average 0.4 eV off in HSE06 and 0.8 in r²SCAN, and up to 1.1 and 1.7 too low (MgO), and seven faces' affinities 0.3 and 0.4 eV off on average, and up to 0.9 and 1.2; the surface energy is untested."}, "notes": ["The cut leaves half of one plane on each side, and a face that ends in a whole plane can have very different values.", "The cut breaks 12.9 Pb–Po (3.31 Å) bonds per nm², for the two new faces together.", "The remaining notes are on the crystal's structure and ground state.", "Rough estimates, from structures that learned potentials relaxed, put some other structures of this formula higher, and DFT didn't calculate them.", "Nearly all the compounds of Po from which the hull is built are copies of like elements' compounds, so a missing competing phase is likelier than usual.", "Without spin–orbit coupling, the gap in r²SCAN+rVV10 of a compound of Pb, Bi or Po can be far wider than the real one, as it is in PbTe and Bi₂Te₃.", "With spin–orbit coupling a gap in r²SCAN+rVV10 is usually too narrow, so it needn't be nearer the real one than the gap without."], "caution": "Some of these results are doubtful; see the notes after them.", "values": {"surface_energy_J_per_m2": 0.42, "ionisation_energy_eV": 4.66, "electron_affinity_eV": 4.1, "ionisation_energy_hse06_eV": 4.73, "electron_affinity_hse06_eV": 4.08, "gap_at_face_eV": 0.57, "tensile_surface_stress_averaged_over_directions_N_per_m": 0.2, "outer_atoms_move_out_from_slab_middle_A": {"Pb": -0.39, "Po": 0.03}}, "structure": {"cell": {"a": 6.618}, "sites": [["Pb", "4a", 0, 0, 0], ["Po", "4b", 0.5, 0.5, 0.5]], "relaxed_in": "r²SCAN+rVV10", "starting_structure": "a measured one from the Crystallography Open Database", "slab": {"atoms": 40, "thickness_A": 23.4, "surface_cell": {"a": 6.62, "b": 9.36, "gamma": 90.0}}}, "ground_state": {"method": "r²SCAN+rVV10", "program": "dft", "energy_above_hull_meV_per_atom": 0, "magnetic_order": "none"}, "notes_on_the_results": {"notes": ["The values leave out spin–orbit coupling, which takes the crystal's gap from 0.57 to 0.00 eV, and can move both band edges. If it inverts the bands, the real face may have states that cross the gap.", "The slab is bare and stoichiometric. A learned potential (PET-MAD) chose its cut and starting positions, from which r²SCAN+rVV10 relaxed it, with its middle held. A reconstruction may have been missed.", "Another cut of this face gives 0.44 J/m²."]}, "run_times": {"this_property": ["The learned potential PET-MAD, first guess at the structure, which DFT may not use (2 atoms): 11 s on 4 vCPUs (AMD EPYC).", "The learned potential PET-MAD, screening and relaxations of candidate slabs, 3 runs (at most 128 atoms): from 36 s (1 face) to 95 s (8 faces) on 16 vCPUs (AMD EPYC), summing to 2.9 min.", "r²SCAN+rVV10 relaxation in a fixed cell, 3 runs (cell with vacuum): from 57 s (10 atoms, 25 k-points, 4 steps) to 4.1 min (16 atoms, 15 k-points, 5 steps) on 4 vCPUs (AMD EPYC), summing to 6.9 min.", "r²SCAN+rVV10 relaxation in a fixed cell, 6 runs (cell with vacuum): from 38 s (14 atoms, 25 k-points, 3 steps) to 7.9 min (40 atoms, 12 k-points, 5 steps) on 16 vCPUs, summing to 20 min.", "r²SCAN+rVV10 relaxation in a fixed cell (28 atoms, 12 k-points, cell with vacuum, 4 steps): 21 s on one H100 GPU.", "r²SCAN+rVV10 single point, 12 runs: from 5 s (2 atoms, 450 k-points) to 75 s (16 atoms, 24 k-points, cell with vacuum) on 4 vCPUs, summing to 7.2 min.", "r²SCAN+rVV10 single point, 7 runs (cell with vacuum): from 36 s (16 atoms, 24 k-points) to 2.1 min (40 atoms, 15 k-points) on 16 vCPUs, summing to 8.0 min.", "r²SCAN+rVV10 single point with band energies, 2 runs: 2 s (2 atoms, 6×6×6 k-mesh, bands at 1 k-point) and 1.9 min (14 atoms, 36 k-points, bands at 17 k-points, cell with vacuum) on 4 vCPUs.", "r²SCAN+rVV10 single point with band energies, 4 runs (cell with vacuum): from 90 s (20 atoms, 30 k-points, bands at 22 k-points) to 3.5 min (40 atoms, 15 k-points, bands at 14 k-points) on 16 vCPUs (AMD EPYC), summing to 9.2 min.", "HSE06 single point with band energies (2 atoms, 6×6×6 k-mesh, bands at 2 k-points): 9 s on 16 vCPUs (AMD EPYC).", "HSE06 single point, 5 runs (cell with vacuum): from 1.9 min (10 atoms, 16 k-points) to 27 min (28 atoms, 6 k-points) on 16 vCPUs (AMD EPYC), summing to 46 min.", "Together these used 24 vCPU-hours and 21 s of an H100.", "These runs were for 5 cuts of its faces together."]}}